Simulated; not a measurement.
{"formula": "Na3MoO4Cl", "space_group": "P4/nmm", "property": "the band gap in LAK, TASK, mTASK or HLE17, semilocal stand-ins for a hybrid", "method": {"name": "a meta-GGA made for gaps, starting from the crystal as relaxed in r²SCAN", "program": "VASP 6.6.1", "settings": {"functional": "TASK"}, "run_in": "TASK", "in_general": "Each meta-GGA is self-consistent on the ground state's structure and magnetic order, without spin–orbit coupling. Against measured gaps, our mean signed errors for s–p semiconductors and for insulators over 4.5 eV were: TASK +0.1 and −0.5 eV, mTASK +0.4 and +0.5, LAK −0.2 and −2.4, HLE17 −0.3 and −1.7, and r²SCAN −0.6 and −2.5. All were low for oxides with empty d shells, and TASK averaged −0.7 in oxides and fluorides. VASP gives the levels, and our own scripts find the band edges. Any check in GPAW calls Libxc through a wrapper of our own for LAK and HLE17, and makes some of its PAW files afresh."}, "structure": {"origin_choice": 2, "cell": {"a": 7.456, "c": 5.304}, "sites": [["Na", "2c", 0.25, 0.25, 0.3566], ["Na", "4d", 0, 0, 0], ["Mo", "2b", 0.75, 0.25, 0.5], ["O", "8i", 0.25, 0.5602, 0.299], ["Cl", "2c", 0.25, 0.25, 0.8415]], "relaxed_in": "r²SCAN", "starting_structure": "a measured one from the Crystallography Open Database"}, "values": {"band_gap_in_TASK_in_eV": 5.3, "excess_of_the_least_direct_gap_over_the_band_gap_in_TASK_in_eV": 0.05}, "notes_on_the_results": {"notes": ["Band gap in TASK, by VASP, on the structure that r²SCAN gave: 5.30 eV, indirect, from Z to Γ. The least direct gap is 5.35 eV, at Γ.", "Band gap in r²SCAN itself, by our DFT code in the ground state: 4.80 eV, indirect, from Z to Γ."]}, "run_times": {"this_calculation": ["VASP, TASK ground state and band-edge search (18 atoms, 45 k-points): 2.5 min on 16 vCPUs (AMD EPYC)."]}}